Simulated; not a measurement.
{"material": "amorphous SiO₂/largely crystalline HfO₂ with an oxide layer of Bi", "family": "dipole layers between amorphous silica and largely crystalline hafnia", "design": {"dopant": "Bi", "codopant": null, "share": 50}, "added_cations_1e14_per_cm2": {"Bi": 7.26}, "method": "Learned potentials made this structure. NEP89 quenched the two films, and PET-MAD relaxed them, and then, with every mass set to 25 u, melted the middle of the stack at 5000 K, held it at 3200 K for 4.5 ps, cooled it to 1400 K in 9 ps and then to 100 K, and relaxed it. r²SCAN at 500 eV (PAW, Γ point, dipole correction) then relaxed it for up to 12 steps, towards 0.12 eV/Å. Atoms tagged 0 stayed where the potentials put them, and those tagged 2 moved as one body. The undoped stacks' and crystalline oxides' values were calculated beforehand in the DFT code, with the same PAW files. A threshold shift is the vacuum step of a blank, which is the same stack with a layer of HfO₂, less this stack's.", "check_against_measurements": "This method missed its check: for six elements, differences between mean shifts were 0.32 V off, where 0.25 was allowed and predicting no change gives 0.44. That supports a large change's direction, and not its size. The other quantities are unchecked. No measured shift was compared for Bi.", "limits": "There is no silicon channel, gate metal or fixed charge, and the layer was put at the interface by hand. The potentials have no explicit long-range electrostatics. PET-MAD's energies favour large dipoles more than r²SCAN's do, so it probably exaggerates differences between layers. The slab's free faces can set its gap. The melt's height is fixed by an assumed volume for each oxide, which the added thickness mostly repeats.", "note": "This is one small glass. Its step scatters from glass to glass by 0.6 to 1.2 V, depending on the layer, so only the mean of many is a prediction. A state's shares are as the DFT code divides it among the atoms, and another division would give other shares.", "zero_of_the_shifts": "The blank only adds HfO₂ to HfO₂, which should shift nothing, yet its vacuum step lies 0.26 ± 0.05 V from that of the stack with no layer, for an unknown cause. So the zero of these shifts is unsure by about that much, and those from the blank were mostly more negative than the measured ones.", "threshold_shift_of_all_cells_V": {"mean": -0.673, "standard_error": 0.064, "cells": 128, "mean_from_the_stack_with_no_layer": -0.408}, "r2SCAN": {"vacuum_step_hafnia_less_silica_eV": -1.317, "slab_gap_eV": 3.699, "highest_filled_state_shares": {"Si": 0.0, "O": 0.94, "Hf": 0.04, "Bi": 0.01}, "lowest_empty_state_shares": {"Si": 0.01, "O": 0.43, "Hf": 0.03, "Bi": 0.52}, "threshold_shift_V": -0.087, "largest_force_left_eV_per_angstrom": 0.14, "dopants": {"Bi": {"effective_coordination_number": 3.88, "oxygen_bond_angstrom": 2.204, "share_of_its_oxygens_on_Si": 0.45, "share_of_its_oxygens_on_Hf": 0.45}}, "Si_O_Si_bridges": 42, "oxygens_on_one_Si": 12, "O_O_bonds": 0}, "structure_from_the_learned_potentials": {"cell_angstrom": [10.5, 10.5, 29.0], "elements": "Si O Si O O Si Si O Si O O O O Si O Si O O O O Si O Si O O Si Si Si O O O O Si O O Si O O O Si O O O Si O Si O O O O O O O Si Si O O O O O O O Si Si Si O Si O O Si O O O Hf O O O Hf Hf O Hf O O O O O O O O O O Hf O O O Hf O O O Hf O O O O O Hf O O O Hf O Hf O Hf Hf O Hf O O O O O Hf Hf O Hf Hf O O O Hf O Hf Hf O O Hf O O O Hf O Hf Hf Bi O Bi O Bi Bi O Bi Bi O O O O O Bi O O O O Bi", "tags": "00001100011011111111101000011110101011010100110101001100111000000000110012211121221212212221111111212211222122122122121112221111221221122122211111111111111111111111", "positions_angstrom": [[4.75, 7.036, 8.492], [2.42, 5.132, 5.746], [0.911, 1.338, 6.011], [9.968, 1.146, 5.242], [8.286, 0.889, 11.844], [7.426, 5.747, 9.227], [4.015, 5.354, 6.124], [6.361, 6.863, 8.702], [9.177, 10.267, 5.675], [10.174, 8.358, 9.49], [5.805, 0.196, 11.565], [8.077, 5.046, 7.845], [2.375, 3.786, 12.676], [4.356, 0.558, 10.891], [8.561, 6.56, 10.033], [8.986, 8.028, 10.508], [3.073, 4.297, 10.181], [9.524, 7.902, 12.043], [4.55, 0.783, 9.294], [2.143, 8.73, 9.298], [1.717, 4.648, 9.284], [4.184, 5.686, 7.733], [3.029, 8.328, 10.583], [8.884, 2.545, 7.957], [4.571, 6.675, 5.336], [6.017, 2.934, 6.099], [1.333, 4.062, 6.34], [7.26, 0.154, 10.849], [2.291, 7.482, 11.738], [6.385, 5.964, 13.234], [3.487, 9.747, 11.24], [9.097, 10.41, 7.315], [10.056, 9.085, 13.029], [2.568, 8.235, 5.355], [3.668, 1.901, 11.455], [8.727, 3.839, 6.984], [7.802, 9.158, 10.491], [7.114, 1.066, 9.512], [7.56, 3.459, 5.895], [4.442, 1.737, 16.467], [10.188, 4.301, 6.347], [7.691, 3.8, 12.734], [1.618, 2.688, 5.505], [0.97, 7.788, 8.708], [1.44, 6.25, 8.97], [9.864, 1.079, 11.424], [4.386, 8.223, 7.432], [10.389, 2.364, 12.21], [6.209, 0.022, 7.351], [9.903, 0.933, 9.802], [0.701, 8.116, 7.173], [10.209, 9.089, 5.155], [0.474, 4.117, 10.132], [3.552, 3.537, 11.55], [6.171, 10.5, 5.721], [0.667, 1.459, 7.611], [6.781, 4.905, 10.492], [4.984, 4.05, 12.093], [4.23, 7.408, 9.974], [5.818, 1.536, 5.26], [7.659, 10.104, 5.145], [1.819, 3.884, 7.862], [4.148, 8.184, 5.809], [5.887, 1.155, 8.461], [1.2, 8.951, 5.869], [4.926, 4.071, 5.707], [9.696, 1.158, 8.201], [5.078, 9.391, 5.22], [0.794, 8.626, 13.984], [6.483, 4.736, 12.138], [1.77, 10.483, 5.881], [5.759, 2.565, 7.67], [6.637, 7.667, 20.123], [4.25, 2.475, 23.43], [0.25, 9.479, 21.842], [6.559, 5.94, 18.136], [1.37, 9.665, 18.233], [5.323, 9.461, 19.694], [6.916, 7.725, 22.328], [1.292, 5.9, 18.255], [4.252, 5.974, 23.429], [3.107, 0.726, 23.852], [9.333, 0.571, 19.521], [5.549, 7.724, 23.8], [9.601, 8.698, 17.782], [0.252, 5.977, 21.842], [5.5, 9.478, 21.844], [2.086, 4.282, 16.345], [0.297, 4.225, 23.797], [8.026, 2.475, 22.039], [8.028, 5.975, 22.037], [2.596, 4.262, 18.472], [4.103, 4.194, 19.881], [3.874, 9.429, 18.212], [6.66, 4.277, 20.184], [5.217, 5.991, 19.701], [9.353, 4.193, 19.999], [1.337, 0.699, 20.215], [8.356, 4.225, 23.85], [10.434, 5.953, 19.763], [5.497, 2.476, 21.843], [3.108, 7.726, 23.851], [1.474, 2.438, 18.336], [1.397, 7.744, 20.094], [0.247, 2.474, 21.839], [9.502, 2.474, 23.427], [3.106, 4.226, 23.855], [3.794, 6.016, 18.123], [5.548, 4.224, 23.799], [9.504, 9.474, 23.43], [6.629, 2.652, 18.244], [9.501, 5.974, 23.427], [0.3, 0.726, 23.799], [7.933, 4.254, 18.498], [1.665, 4.225, 22.326], [2.778, 9.476, 22.04], [2.687, 0.722, 18.558], [5.5, 5.975, 21.842], [6.64, 0.792, 20.126], [8.961, 9.501, 14.127], [1.384, 4.237, 20.167], [8.358, 0.727, 23.854], [4.252, 9.476, 23.429], [6.915, 0.725, 22.329], [2.985, 0.913, 16.393], [10.456, 9.386, 19.725], [7.897, 7.627, 18.396], [4.059, 2.49, 17.949], [2.775, 2.476, 22.041], [2.779, 5.974, 22.04], [5.307, 2.511, 19.759], [5.548, 0.727, 23.801], [1.664, 0.725, 22.325], [2.679, 7.727, 18.447], [1.583, 5.917, 14.111], [8.027, 9.476, 22.046], [1.667, 7.725, 22.326], [4.141, 0.784, 19.939], [8.358, 7.722, 23.854], [0.299, 7.727, 23.798], [6.914, 4.225, 22.326], [10.268, 3.876, 14.592], [7.734, 0.933, 18.213], [10.47, 2.417, 19.676], [0.262, 4.447, 12.217], [8.438, 0.322, 16.412], [0.362, 9.5, 16.281], [9.12, 2.602, 18.062], [8.395, 2.968, 14.568], [0.533, 5.755, 15.975], [4.136, 7.716, 19.974], [2.22, 2.777, 14.841], [6.264, 5.941, 15.488], [7.427, 7.662, 16.161], [7.683, 4.468, 15.967], [0.109, 10.285, 12.079], [9.112, 5.917, 18.147], [5.782, 0.872, 16.547], [2.63, 7.628, 13.813], [6.866, 9.46, 18.301], [9.286, 7.709, 20.021], [4.332, 2.818, 15.247], [1.754, 7.778, 16.419], [7.138, 9.684, 15.292]]}, "structure_after_r2SCAN": {"cell_angstrom": [10.5, 10.5, 29.0], "elements": "Si O Si O O Si Si O Si O O O O Si O Si O O O O Si O Si O O Si Si Si O O O O Si O O Si O O O Si O O O Si O Si O O O O O O O Si Si O O O O O O O Si Si Si O Si O O Si O O O Hf O O O Hf Hf O Hf O O O O O O O O O O Hf O O O Hf O O O Hf O O O O O Hf O O O Hf O Hf O Hf Hf O Hf O O O O O Hf Hf O Hf Hf O O O Hf O Hf Hf O O Hf O O O Hf O Hf Hf Bi O Bi O Bi Bi O Bi Bi O O O O O Bi O O O O Bi", "tags": "00001100011011111111101000011110101011010100110101001100111000000000110012211121221212212221111111212211222122122122121112221111221221122122211111111111111111111111", "positions_angstrom": [[4.75, 7.036, 8.492], [2.42, 5.132, 5.746], [0.911, 1.338, 6.011], [9.968, 1.146, 5.242], [8.252, 0.821, 11.867], [7.379, 5.704, 9.192], [4.015, 5.354, 6.124], [6.361, 6.863, 8.702], [9.177, 10.267, 5.675], [10.086, 8.282, 9.383], [5.772, 0.174, 11.562], [8.077, 5.046, 7.845], [2.204, 3.788, 12.613], [4.312, 0.546, 10.891], [8.482, 6.461, 10.095], [8.972, 7.939, 10.467], [2.993, 4.267, 10.167], [9.703, 7.724, 11.906], [4.548, 0.8, 9.302], [2.095, 8.76, 9.319], [1.676, 4.662, 9.264], [4.184, 5.686, 7.733], [3.009, 8.316, 10.575], [8.884, 2.545, 7.957], [4.571, 6.675, 5.336], [6.017, 2.934, 6.099], [1.333, 4.062, 6.34], [7.228, 0.095, 10.85], [2.277, 7.382, 11.642], [6.405, 5.907, 13.015], [3.464, 9.725, 11.242], [9.097, 10.41, 7.315], [10.24, 8.913, 12.86], [2.568, 8.235, 5.355], [3.58, 1.868, 11.46], [8.727, 3.839, 6.984], [7.799, 9.086, 10.566], [7.11, 1.011, 9.516], [7.56, 3.459, 5.895], [4.14, 1.326, 15.885], [10.188, 4.301, 6.347], [7.54, 3.633, 12.514], [1.618, 2.688, 5.505], [0.97, 7.788, 8.708], [1.468, 6.264, 8.941], [9.817, 1.017, 11.38], [4.386, 8.223, 7.432], [10.383, 2.307, 12.102], [6.209, 0.022, 7.351], [9.843, 0.89, 9.775], [0.701, 8.116, 7.173], [10.209, 9.089, 5.155], [0.368, 4.173, 10.035], [3.42, 3.504, 11.539], [6.171, 10.5, 5.721], [0.667, 1.459, 7.611], [6.652, 4.79, 10.341], [4.851, 4.047, 12.053], [4.233, 7.438, 9.954], [5.818, 1.536, 5.26], [7.659, 10.104, 5.145], [1.819, 3.884, 7.862], [4.148, 8.184, 5.809], [5.887, 1.155, 8.461], [1.2, 8.951, 5.869], [4.926, 4.071, 5.707], [9.696, 1.158, 8.201], [5.078, 9.391, 5.22], [1.138, 8.775, 13.678], [6.375, 4.646, 11.973], [1.77, 10.483, 5.881], [5.759, 2.565, 7.67], [6.4, 7.391, 19.632], [4.008, 2.183, 22.937], [0.008, 9.186, 21.348], [6.34, 5.68, 17.668], [1.228, 9.298, 17.874], [5.11, 9.166, 19.211], [6.674, 7.432, 21.834], [1.076, 5.625, 17.811], [4.011, 5.681, 22.936], [2.865, 0.433, 23.358], [9.158, 0.313, 19.096], [5.307, 7.431, 23.306], [9.374, 8.503, 17.334], [0.01, 5.685, 21.348], [5.259, 9.185, 21.35], [1.829, 4.096, 15.838], [0.055, 3.932, 23.303], [7.784, 2.182, 21.545], [7.787, 5.683, 21.543], [2.371, 3.977, 17.938], [3.879, 3.872, 19.32], [3.708, 9.116, 17.728], [6.418, 3.972, 19.671], [4.979, 5.69, 19.207], [9.123, 3.912, 19.511], [1.132, 0.456, 19.727], [8.115, 3.933, 23.356], [10.195, 5.669, 19.3], [5.256, 2.184, 21.35], [2.867, 7.434, 23.358], [1.291, 2.151, 17.807], [1.155, 7.426, 19.645], [0.005, 2.182, 21.346], [9.26, 2.182, 22.933], [2.864, 3.933, 23.361], [3.59, 5.738, 17.604], [5.306, 3.932, 23.306], [9.263, 9.182, 22.936], [6.45, 2.294, 17.736], [9.259, 5.682, 22.933], [0.058, 0.434, 23.305], [7.708, 3.958, 18.0], [1.423, 3.933, 21.832], [2.537, 9.184, 21.546], [2.495, 0.411, 18.085], [5.259, 5.682, 21.349], [6.43, 0.497, 19.651], [9.158, 9.058, 14.06], [1.159, 3.926, 19.66], [8.117, 0.435, 23.361], [4.01, 9.183, 22.935], [6.673, 0.433, 21.835], [2.705, 0.484, 15.941], [10.246, 9.087, 19.262], [7.685, 7.381, 17.939], [3.892, 2.091, 17.4], [2.534, 2.184, 21.548], [2.537, 5.682, 21.546], [5.095, 2.198, 19.237], [5.307, 0.434, 23.308], [1.423, 0.432, 21.831], [2.459, 7.445, 18.004], [0.951, 5.926, 13.685], [7.785, 9.183, 21.552], [1.425, 7.433, 21.832], [3.932, 0.484, 19.469], [8.116, 7.43, 23.36], [0.057, 7.434, 23.304], [6.672, 3.933, 21.832], [9.979, 3.671, 14.387], [7.61, 0.631, 17.817], [10.303, 2.165, 19.186], [-0.109, 4.461, 12.062], [8.207, 0.142, 15.948], [0.215, 9.349, 15.848], [8.955, 2.334, 17.57], [8.137, 2.697, 14.333], [0.151, 5.505, 15.642], [3.898, 7.41, 19.51], [1.83, 2.498, 14.401], [5.994, 5.713, 15.192], [7.143, 7.437, 15.765], [7.409, 4.203, 15.682], [0.053, 10.203, 11.943], [8.886, 5.655, 17.676], [5.492, 0.479, 15.799], [2.526, 7.212, 13.734], [6.658, 9.212, 17.825], [9.054, 7.429, 19.558], [3.947, 2.452, 14.726], [1.528, 7.522, 15.978], [6.987, 9.442, 14.822]]}, "run_times": ["melt and quench of 2 cells with the learned potential PET-MAD, 64 runs (164 atoms): 2,056 to 6,137 s each on 4 vCPUs (AMD EPYC, Intel Xeon).", "r²SCAN relaxation, 128 runs (164 atoms): 102 to 1,683 s each on 16 vCPUs (AMD EPYC, Intel Xeon).", "HSE06 single point, 4 runs (164 atoms): 392 to 1,036 s each on 16 vCPUs (AMD EPYC, Intel Xeon)."]}